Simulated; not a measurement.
{"formula": "CdIn4P4Se", "space_group": "R3m", "property": "infrared spectrum", "method": {"name": "r²SCAN+rVV10, from the harmonic vibrations at Γ and the Born charges, with the response to a field in r²SCAN", "program": "dft", "known_error": "In our tests of r²SCAN on 200 measured infrared and Raman lines of 41 crystals, half of the frequencies were within 1.6% and nine in ten within 7%, soft ones worst, but no intensity was compared with a measurement."}, "notes": ["By symmetry, the optical modes are 9A1 + 9E, seen in both Raman and infrared spectra.", "Only a few kinds of bond are examined in naming a mode's motion, so it may also stretch others.", "The lines are at their harmonic, transverse frequencies. Stability away from Γ wasn't calculated. Intensities are areas, averaged over directions and for a mole of the formula as it's written. A relative one has the largest as 100. Brackets give the direction of the field that is absorbed. Only the main shares of the kinetic energy are given."], "caution": "The crystal's structure or ground state is in some doubt; see the notes after the results.", "values": {"infrared_active_lines": 18, "strongest_line_cm-1": 301, "its_intensity_km_per_mol": 1336, "total_intensity_km_per_mol": 3426, "highest_polar_longitudinal_frequency_cm-1": 339, "lines": [{"frequency_cm-1": 32, "symmetry": "E (⊥ c)", "relative_intensity": 0, "raman_active": true, "kinetic_energy": "Cd 46%, In 24%, Se 24%"}, {"frequency_cm-1": 36, "symmetry": "E (⊥ c)", "relative_intensity": 0, "raman_active": true, "kinetic_energy": "In 79%, P 19%"}, {"frequency_cm-1": 46, "symmetry": "E (⊥ c)", "relative_intensity": 0, "raman_active": true, "kinetic_energy": "In 78%, P 18%"}, {"frequency_cm-1": 52, "symmetry": "E (⊥ c)", "relative_intensity": 0, "raman_active": true, "kinetic_energy": "In 82%, P 18%"}, {"frequency_cm-1": 90, "symmetry": "A1 (∥ c)", "relative_intensity": 0, "raman_active": true, "kinetic_energy": "In 71%, Se 17%"}, {"frequency_cm-1": 92, "symmetry": "A1 (∥ c)", "relative_intensity": 0, "raman_active": true, "kinetic_energy": "In 55%, Cd 29%, P 15%"}, {"frequency_cm-1": 147, "symmetry": "A1 (∥ c)", "relative_intensity": 0, "raman_active": true, "kinetic_energy": "In 60%, Cd 30%"}, {"frequency_cm-1": 152, "symmetry": "A1 (∥ c)", "relative_intensity": 0, "raman_active": true, "kinetic_energy": "In 83%"}, {"frequency_cm-1": 160, "symmetry": "E (⊥ c)", "relative_intensity": 15, "raman_active": true, "kinetic_energy": "Se 64%, Cd 36%"}, {"frequency_cm-1": 217, "symmetry": "A1 (∥ c)", "relative_intensity": 25, "raman_active": true, "kinetic_energy": "Se 62%, In 32%"}, {"frequency_cm-1": 301, "symmetry": "E (⊥ c)", "relative_intensity": 100, "raman_active": true, "kinetic_energy": "P 79%, In 20%", "motion": "stretches In–P"}, {"frequency_cm-1": 302, "symmetry": "A1 (∥ c)", "relative_intensity": 57, "raman_active": true, "kinetic_energy": "P 81%, In 16%", "motion": "stretches In–P"}, {"frequency_cm-1": 305, "symmetry": "E (⊥ c)", "relative_intensity": 41, "raman_active": true, "kinetic_energy": "P 80%, In 20%", "motion": "stretches In–P"}, {"frequency_cm-1": 308, "symmetry": "E (⊥ c)", "relative_intensity": 3, "raman_active": true, "kinetic_energy": "P 82%, In 18%", "motion": "stretches In–P"}, {"frequency_cm-1": 311, "symmetry": "E (⊥ c)", "relative_intensity": 15, "raman_active": true, "kinetic_energy": "P 82%, In 18%", "motion": "stretches In–P"}, {"frequency_cm-1": 326, "symmetry": "A1 (∥ c)", "relative_intensity": 0, "raman_active": true, "kinetic_energy": "P 94%", "motion": "stretches In–P"}, {"frequency_cm-1": 328, "symmetry": "A1 (∥ c)", "relative_intensity": 0, "raman_active": true, "kinetic_energy": "P 90%", "motion": "stretches In–P"}, {"frequency_cm-1": 331, "symmetry": "A1 (∥ c)", "relative_intensity": 0, "raman_active": true, "kinetic_energy": "P 85%"}]}, "structure": {"cell": {"a": 4.178, "c": 51.618}, "sites": [["Cd", "3a", 0, 0, 0], ["In", "3a", 0, 0, 0.1957], ["In", "3a", 0, 0, 0.3977], ["In", "3a", 0, 0, 0.5945], ["In", "3a", 0, 0, 0.7967], ["P", "3a", 0, 0, 0.0484], ["P", "3a", 0, 0, 0.2455], ["P", "3a", 0, 0, 0.4475], ["P", "3a", 0, 0, 0.8464], ["Se", "3a", 0, 0, 0.645]], "relaxed_in": "r²SCAN+rVV10", "starting_structure": "a calculated one, made by putting other elements into a structure from the Materials Project or the Crystallography Open Database and relaxing it with the learned potential PET-OMat"}, "ground_state": {"method": "r²SCAN+rVV10", "program": "dft", "energy_above_hull_meV_per_atom": 11, "magnetic_order": "none"}, "notes_on_the_results": {"notes": ["The Born charges, as means over directions and each element's atoms, are 2.18 for Cd, 2.58 for In, −2.51 for P and −2.46 for Se. A line's dipole needn't follow from the mean Born charges, since their principal values run from −3.21 to −2.08 for Se.", "The remaining notes are on the crystal's structure and ground state.", "At its size, the gap in r²SCAN+rVV10 is typically 20 to 40% too narrow, by our tests, and can be under half the real one."]}, "run_times": {"this_property": ["r²SCAN+rVV10 finite-difference Γ-point phonons with their ground state (10 atoms, 121 k-points): 78 s on 16 vCPUs (AMD EPYC).", "r²SCAN DFPT permittivity and Born charges with their ground state (10 atoms, 121 k-points, 484-point k-mesh for the density and further k-points of its own for the field's response): 80 s on 16 vCPUs (AMD EPYC).", "Together these used 42 vCPU-minutes."]}}